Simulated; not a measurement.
{"formula": "IrF4", "space_group": "P2_12_12_1", "property": "band gap and magnetic moments under pressure", "method": {"name": "r²SCAN, from cells of slightly less and more volume with the shape and atoms relaxed, at 0 K", "program": "The DFT code (and the DFT code for the ground state's spin–orbit coupling)", "known_error": "In our tests of r²SCAN on nine mostly stiff crystals without moments, the gap's dE/d ln V was on average 1.0 eV from the measured one and its dE/dP 7 meV per GPa, though a soft crystal's error per GPa can be many times that, and those tests say nothing of a magnet's slopes."}, "notes": ["The slopes leave out spin–orbit coupling, which can change them.", "The remaining notes are on the crystal's structure and ground state.", "The magnetic orders were compared without spin–orbit coupling, which is strong on Ir, and can change which is lowest.", "r²SCAN can choose the wrong magnetic order, or give one to a crystal that really has none."], "caution": "Some of these results are doubtful; see the notes after them.", "structure": {"cell": {"a": 4.98, "b": 5.502, "c": 9.152}, "sites": [["Ir", "4a", 0.1624, 0.1284, 0.1216], ["F", "4a", 0.0319, 0.8622, 0.7376], ["F", "4a", 0.0278, 0.8362, 0.2305], ["F", "4a", 0.1804, 0.0844, 0.49], ["F", "4a", 0.1784, 0.6104, 0.4982]], "relaxed_in": "r²SCAN", "starting_structure": "a calculated one from the Open Quantum Materials Database"}, "values": {"gap_slope_with_pressure_meV_per_GPa": 6.1, "gap_slope_with_log_volume_eV": -0.27, "least_direct_gap_slope_with_log_volume_eV": -0.27, "log_moment_slope_with_log_volume": 0.03, "hydrostatic_bulk_modulus_GPa": 44.5}, "ground_state": {"method": "r²SCAN", "program": "The DFT code, and the DFT code for spin–orbit coupling, in r²SCAN's locally collinear form", "energy_above_hull_meV_per_atom": 19, "band_gap_eV": 0.63, "band_gap_with_spin_orbit_eV": 0.59, "magnetic_order": "ferromagnetic"}, "notes_on_the_results": {"notes": ["With 2% less and more volume (steps of 0.02 in ln V), and the shape and atoms relaxed, in the same magnetic order, the pressure changes by +0.98 and −0.80 GPa, which is a bulk modulus of 44.5 GPa. Each 1% of volume changes a by 0.35%, b by 0.37% and c by 0.28%.", "The r²SCAN gap changes by +4 meV when squeezed and by −7 meV when stretched, so dE/d ln V is −0.27 eV and dE/dP is 6.1 meV per GPa.", "The gap stays direct, so the least direct gap has nearly the same slope.", "The integral of the spin density's size, which is 0.21 μB per atom, changes by −0.05% when squeezed and by +0.05% when stretched, so d ln m/d ln V is 0.03. The net moment doesn't change.", "A slope of under 1 eV in the volume is within the method's error, so even its sign is unsure.", "The remaining notes are on the crystal's structure and ground state.", "Another structure of this formula, one from the Materials Project in space group Fdd2, lies 19 meV per atom below the crystal.", "Without a U, the gap in r²SCAN of a compound with moments on an open d shell can be several times too narrow.", "The two runs' gaps are 0.61 eV with the coupling and 0.65 eV without it, and the gap that is given adds that change to the ground state's own. With the coupling, single spins ended up to 24° from their starting order and axis, so its changes include that.", "With spin–orbit coupling, Ir's spin density can point many ways within each atom, and r²SCAN has no unique form for that. The run with it takes the locally collinear form, which follows the spin's direction at each point. The gap and Ir's spin can depend strongly on that choice, and on the code. The projected form, which is the DFT code's default and takes only the spin along one axis, tends to give narrower gaps, and the multicollinear form wider ones. None is known to be the most accurate."]}, "run_times": {"this_property": ["r²SCAN relaxation in a fixed cell, 6 runs (20 atoms, 150 k-points, spin-polarised): from 17 s (2 steps) to 1.8 min (6 steps) on 16 vCPUs, summing to 4.5 min.", "r²SCAN single point with band energies, 3 runs (20 atoms, 150 k-points, bands at 41 k-points, spin-polarised): 18 to 33 s each on 16 vCPUs, summing to 71 s.", "Together these used 92 vCPU-minutes."]}}